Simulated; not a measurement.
{"material": "amorphous SiO₂/largely crystalline HfO₂ with an oxide layer of Ta, at 3.6×10¹⁴ cations/cm²", "family": "thinner and thicker dipole layers between amorphous silica and largely crystalline hafnia", "design": {"dopant": "Ta", "codopant": null, "share": 50, "cations": 4}, "added_cations_1e14_per_cm2": {"Ta": 3.63}, "method": "Learned potentials made this structure. NEP89 quenched the two films, and PET-MAD relaxed them, and then, with every mass set to 25 u, melted the middle of the stack at 5000 K, held it at 3200 K for 4.5 ps, cooled it to 1400 K in 9 ps and then to 100 K, and relaxed it. r²SCAN at 500 eV (PAW, Γ point, dipole correction) then relaxed it for up to 12 steps, towards 0.12 eV/Å. Atoms tagged 0 stayed where the potentials put them, and those tagged 2 moved as one body. The undoped stacks' and crystalline oxides' values were calculated beforehand in the DFT code, with the same PAW files. A threshold shift is the vacuum step of a blank, which is the same stack with a layer of HfO₂, less this stack's. The blank's layer has as many cations as this one. What HSE06 adds to the blank is taken from a blank with eight. No cell was tested for whether bonds still join the silica to the hafnia.", "check_against_measurements": "At this dose the method failed its check. With La, Al and Y, mean shifts from the blank were 0.165 V off, where predicting no shift gives 0.166, though the three came out in the measured order. From the stack with no layer, which wasn't the check's zero, they were 0.05 V off. The measured values were interpolated or scaled from other doses, and the other elements and quantities are unchecked at this one. Measured with Ta alone, in other stacks: about +0.1 V from a cap of unknown dose (Sato et al., VLSI Symposium 2008).", "limits": "There is no silicon channel, gate metal or fixed charge, and the layer was put at the interface by hand. The potentials have no explicit long-range electrostatics. PET-MAD's energies favour large dipoles more than r²SCAN's do, so it probably exaggerates differences between layers. The slab's free faces can set its gap. The melt's height is fixed by an assumed volume for each oxide, which the added thickness mostly repeats.", "note": "This is one small glass. Its step scatters from glass to glass by 0.6 to 1.2 V, depending on the layer, so only the mean of many is a prediction. A state's shares are as the DFT code divides it among the atoms, and another division would give other shares.", "zero_of_the_shifts": "The blank only adds HfO₂ to HfO₂, which should shift nothing, yet its vacuum step lies 0.21 ± 0.05 V from that of the stack with no layer, for an unknown cause. So the zero of these shifts is unsure by about that much, and those from the blank were mostly more negative than the measured ones.", "threshold_shift_of_all_cells_V": {"mean": -0.264, "standard_error": 0.068, "cells": 128, "mean_from_the_stack_with_no_layer": -0.051}, "r2SCAN": {"vacuum_step_hafnia_less_silica_eV": -0.78, "slab_gap_eV": 3.673, "highest_filled_state_shares": {"O": 0.96, "Si": 0.0, "Hf": 0.04, "Ta": 0.0}, "lowest_empty_state_shares": {"O": 0.37, "Si": 0.0, "Hf": 0.18, "Ta": 0.45}, "threshold_shift_V": -0.667, "largest_force_left_eV_per_angstrom": 0.11, "dopants": {"Ta": {"effective_coordination_number": 4.89, "oxygen_bond_angstrom": 1.935, "share_of_its_oxygens_on_Si": 0.19, "share_of_its_oxygens_on_Hf": 0.81}}, "Si_O_Si_bridges": 44, "oxygens_on_one_Si": 8, "O_O_bonds": 0}, "structure_from_the_learned_potentials": {"cell_angstrom": [10.5, 10.5, 28.0], "elements": "O Si O O O O Si O O O Si O O Si O O Si Si Si O O Si O O O Si Si O Si O O O Si O O Si Si O O Si O Si O Si O O O O Si Si O O Si O O Si O O Si O O O O O O O Si O O O Si O O O Hf O O O O O Hf O O Hf O O Hf O O O Hf O O O Hf O O O Hf O Hf O O O O O O O O O O O Hf O O Hf Hf Hf O O Hf O O Hf Hf Hf Hf Hf Hf Hf O O O Hf Hf Hf O O O O O O Hf O O O O Ta O Ta O Ta Ta O O O O O", "tags": "01001000101100110111010010110011010010011000100000010010000101110110111111221222111211221221211221211122211212222211212222212122211111112111121211111111111111", "positions_angstrom": [[7.891, 5.193, 6.318], [9.295, 1.87, 10.396], [6.822, 0.282, 8.047], [1.609, 0.13, 7.998], [1.852, 1.534, 10.284], [0.536, 1.276, 5.876], [8.693, 3.921, 6.982], [8.406, 7.182, 8.019], [3.513, 8.965, 11.893], [0.491, 7.145, 7.911], [8.866, 4.832, 10.04], [7.787, 1.72, 9.864], [2.058, 3.404, 5.368], [9.74, 7.282, 8.957], [9.937, 6.07, 10.043], [6.941, 8.547, 9.802], [4.563, 2.6, 8.256], [2.299, 8.03, 11.357], [3.146, 5.153, 11.749], [7.48, 5.657, 10.317], [5.439, 8.671, 7.751], [9.921, 9.404, 11.219], [3.94, 5.146, 5.229], [1.858, 6.798, 5.638], [3.292, 5.268, 10.121], [4.308, 0.776, 5.927], [6.551, 7.032, 10.361], [0.913, 8.866, 11.627], [6.03, 9.64, 8.901], [7.02, 7.79, 5.845], [5.938, 9.82, 12.442], [3.903, 1.117, 11.905], [7.302, 1.797, 8.313], [8.749, 8.878, 12.24], [4.41, 7.724, 5.483], [0.564, 7.515, 6.315], [4.55, 1.094, 15.233], [9.622, 7.086, 5.687], [4.414, 2.258, 5.179], [3.131, 2.239, 11.011], [3.454, 2.28, 15.137], [1.221, 1.483, 8.8], [6.127, 2.892, 8.354], [3.434, 6.524, 5.965], [4.331, 5.265, 12.864], [3.928, 3.719, 7.302], [5.436, 10.142, 5.57], [4.317, 1.161, 7.519], [8.194, 6.815, 6.438], [3.628, 3.622, 5.713], [8.135, 2.38, 7.029], [2.242, 6.535, 12.097], [0.884, 2.815, 6.297], [3.536, 6.479, 7.575], [10.137, 1.623, 9.042], [1.424, 10.497, 6.376], [8.848, 4.271, 8.542], [2.868, 0.084, 5.639], [5.616, 8.594, 6.134], [9.324, 3.478, 10.918], [0.703, 9.109, 6.057], [6.377, 7.201, 11.968], [2.669, 3.564, 11.857], [4.976, 10.219, 9.99], [10.112, 3.799, 6.208], [4.054, 2.654, 9.764], [3.65, 6.561, 9.189], [1.507, 2.741, 7.813], [5.205, 6.72, 9.566], [6.033, 1.512, 14.706], [4.586, 10.152, 11.595], [2.676, 7.741, 9.785], [0.95, 6.446, 16.96], [5.948, 8.279, 17.294], [10.063, 0.666, 21.292], [8.316, 10.05, 21.005], [9.914, 0.994, 19.113], [6.564, 9.728, 22.817], [8.314, 7.326, 20.813], [8.311, 2.076, 20.805], [8.851, 5.03, 14.783], [10.383, 4.196, 15.875], [8.306, 3.887, 18.223], [4.813, 8.58, 22.394], [10.324, 6.283, 19.162], [6.489, 4.788, 15.383], [1.312, 8.582, 22.398], [1.312, 4.803, 21.007], [2.631, 4.925, 15.288], [4.812, 10.051, 21.002], [8.312, 3.327, 22.391], [5.884, 3.168, 17.844], [8.314, 4.801, 21.005], [8.416, 3.071, 14.312], [7.582, 7.942, 16.098], [3.064, 2.035, 22.761], [3.068, 7.286, 22.77], [0.963, 9.441, 18.067], [6.563, 5.915, 21.296], [3.079, 0.602, 19.219], [0.133, 9.894, 16.192], [1.099, 1.256, 16.568], [4.811, 4.803, 21.006], [6.56, 7.287, 22.765], [6.562, 2.035, 22.759], [2.987, 6.275, 19.203], [9.59, 0.413, 14.724], [4.809, 7.327, 20.81], [3.33, 8.202, 17.586], [4.811, 2.076, 20.805], [10.059, 2.034, 22.764], [1.312, 10.052, 21.004], [3.062, 0.666, 21.29], [1.31, 7.329, 20.815], [0.982, 8.462, 15.145], [8.184, 1.914, 18.69], [8.314, 8.579, 22.396], [10.04, 4.889, 17.785], [3.062, 9.728, 22.818], [1.309, 2.079, 20.808], [4.811, 3.327, 22.391], [10.064, 9.726, 22.821], [10.06, 7.284, 22.773], [1.428, 7.58, 18.669], [10.062, 5.917, 21.299], [1.337, 1.43, 18.598], [1.311, 3.33, 22.393], [6.565, 0.664, 21.29], [3.062, 5.918, 21.298], [4.381, 8.75, 15.911], [8.356, 5.909, 16.674], [0.037, 5.959, 14.052], [6.542, 0.888, 19.155], [4.683, 1.624, 18.503], [4.733, 7.078, 18.606], [4.635, 5.688, 14.781], [6.562, 4.476, 22.819], [6.439, 5.907, 18.983], [8.116, 1.453, 16.742], [7.3, 9.573, 14.797], [4.021, 10.19, 14.609], [10.062, 4.475, 22.821], [1.992, 3.143, 16.19], [3.061, 4.476, 22.821], [0.711, 3.364, 18.179], [4.739, 0.521, 16.809], [9.051, 8.92, 16.827], [7.973, 1.343, 14.932], [9.718, 0.56, 11.305], [1.416, 6.606, 15.13], [9.72, 8.718, 9.744], [6.579, 4.809, 17.372], [7.157, 8.471, 13.162], [3.268, 7.289, 14.922], [5.679, 7.541, 14.782], [3.073, 2.721, 17.8], [8.092, 7.017, 14.264], [4.855, 5.733, 17.02]]}, "structure_after_r2SCAN": {"cell_angstrom": [10.5, 10.5, 28.0], "elements": "O Si O O O O Si O O O Si O O Si O O Si Si Si O O Si O O O Si Si O Si O O O Si O O Si Si O O Si O Si O Si O O O O Si Si O O Si O O Si O O Si O O O O O O O Si O O O Si O O O Hf O O O O O Hf O O Hf O O Hf O O O Hf O O O Hf O O O Hf O Hf O O O O O O O O O O O Hf O O Hf Hf Hf O O Hf O O Hf Hf Hf Hf Hf Hf Hf O O O Hf Hf Hf O O O O O O Hf O O O O Ta O Ta O Ta Ta O O O O O", "tags": "01001000101100110111010010110011010010011000100000010010000101110110111111221222111211221221211221211122211212222211212222212122211111112111121211111111111111", "positions_angstrom": [[7.891, 5.193, 6.318], [9.306, 1.896, 10.371], [6.822, 0.282, 8.047], [1.609, 0.13, 7.998], [1.833, 1.568, 10.283], [0.536, 1.276, 5.876], [8.693, 3.921, 6.982], [8.406, 7.182, 8.019], [3.503, 9.031, 11.844], [0.491, 7.145, 7.911], [8.864, 4.842, 10.035], [7.792, 1.739, 9.859], [2.058, 3.404, 5.368], [9.74, 7.282, 8.957], [9.938, 6.076, 10.042], [6.921, 8.553, 9.803], [4.563, 2.6, 8.256], [2.297, 8.096, 11.308], [3.099, 5.209, 11.698], [7.483, 5.671, 10.329], [5.439, 8.671, 7.751], [9.924, 9.445, 11.169], [3.94, 5.146, 5.229], [1.858, 6.798, 5.638], [3.2, 5.306, 10.073], [4.308, 0.776, 5.927], [6.533, 7.036, 10.373], [0.916, 8.922, 11.577], [6.03, 9.64, 8.901], [7.02, 7.79, 5.845], [5.927, 9.946, 12.318], [3.89, 1.195, 11.857], [7.302, 1.797, 8.313], [8.741, 8.94, 12.162], [4.41, 7.724, 5.483], [0.564, 7.515, 6.315], [4.491, 1.348, 14.963], [9.622, 7.086, 5.687], [4.414, 2.258, 5.179], [3.096, 2.31, 10.991], [3.403, 2.539, 14.862], [1.221, 1.483, 8.8], [6.127, 2.892, 8.354], [3.434, 6.524, 5.965], [4.33, 5.348, 12.739], [3.928, 3.719, 7.302], [5.436, 10.142, 5.57], [4.317, 1.161, 7.519], [8.194, 6.815, 6.438], [3.628, 3.622, 5.713], [8.135, 2.38, 7.029], [2.213, 6.61, 12.065], [0.884, 2.815, 6.297], [3.536, 6.479, 7.575], [10.13, 1.636, 9.009], [1.424, 10.497, 6.376], [8.848, 4.271, 8.542], [2.868, 0.084, 5.639], [5.616, 8.594, 6.134], [9.333, 3.493, 10.904], [0.703, 9.109, 6.057], [6.359, 7.243, 11.966], [2.608, 3.628, 11.828], [4.934, 10.257, 9.922], [10.112, 3.799, 6.208], [4.026, 2.716, 9.748], [3.635, 6.589, 9.175], [1.507, 2.741, 7.813], [5.188, 6.699, 9.584], [5.969, 1.749, 14.407], [4.547, 10.233, 11.526], [2.686, 7.797, 9.746], [0.889, 6.73, 16.691], [5.893, 8.563, 17.101], [9.979, 0.982, 21.022], [8.231, 10.366, 20.736], [9.836, 1.289, 18.843], [6.479, 10.044, 22.547], [8.23, 7.642, 20.544], [8.227, 2.392, 20.536], [8.799, 5.273, 14.585], [10.314, 4.449, 15.645], [8.286, 4.156, 18.01], [4.728, 8.896, 22.125], [10.258, 6.591, 18.895], [6.475, 5.024, 15.211], [1.228, 8.898, 22.128], [1.228, 5.119, 20.738], [2.572, 5.194, 15.062], [4.728, 10.367, 20.733], [8.228, 3.643, 22.122], [5.873, 3.433, 17.681], [8.229, 5.117, 20.736], [8.361, 3.333, 14.036], [7.579, 8.205, 16.001], [2.98, 2.351, 22.492], [2.983, 7.602, 22.5], [0.932, 9.761, 17.774], [6.478, 6.231, 21.027], [3.007, 0.898, 18.956], [0.102, 10.172, 15.899], [1.022, 1.54, 16.283], [4.726, 5.118, 20.737], [6.475, 7.603, 22.495], [6.478, 2.351, 22.49], [2.905, 6.582, 18.933], [9.496, 0.648, 14.446], [4.725, 7.643, 20.54], [3.273, 8.493, 17.328], [4.726, 2.392, 20.536], [9.975, 2.35, 22.495], [1.228, 10.368, 20.735], [2.978, 0.982, 21.021], [1.225, 7.645, 20.546], [0.953, 8.733, 14.869], [8.092, 2.184, 18.432], [8.23, 8.895, 22.126], [10.018, 5.161, 17.556], [2.977, 10.044, 22.548], [1.225, 2.395, 20.538], [4.727, 3.643, 22.122], [9.98, 10.042, 22.551], [9.976, 7.6, 22.504], [1.362, 7.882, 18.395], [9.978, 6.233, 21.03], [1.262, 1.699, 18.329], [1.227, 3.645, 22.124], [6.48, 0.98, 21.02], [2.977, 6.233, 21.029], [4.357, 9.02, 15.676], [8.317, 6.163, 16.51], [-0.018, 6.206, 13.819], [6.47, 1.133, 18.893], [4.622, 1.893, 18.245], [4.667, 7.362, 18.358], [4.615, 5.933, 14.623], [6.478, 4.791, 22.55], [6.382, 6.207, 18.757], [8.049, 1.777, 16.464], [7.233, 9.773, 14.664], [3.942, 10.439, 14.372], [9.978, 4.79, 22.552], [1.939, 3.4, 15.926], [2.976, 4.791, 22.552], [0.712, 3.65, 17.917], [4.706, 0.806, 16.541], [9.048, 9.213, 16.642], [7.906, 1.616, 14.663], [9.743, 0.594, 11.267], [1.38, 6.869, 14.864], [9.719, 8.734, 9.705], [6.567, 5.071, 17.189], [7.116, 8.619, 13.075], [3.256, 7.535, 14.708], [5.663, 7.763, 14.593], [3.045, 2.983, 17.507], [8.093, 7.248, 14.19], [4.813, 5.987, 16.802]]}, "run_times": ["melt and quench of 2 cells with the learned potential PET-MAD, 64 runs (158 atoms): 1,997 to 5,531 s each on 4 vCPUs (AMD EPYC, Intel Xeon).", "r²SCAN relaxation, 128 runs (158 atoms): 118 to 1,079 s each on 16 vCPUs (AMD EPYC, Intel Xeon).", "HSE06 single point, 4 runs (158 atoms): 459 to 984 s each on 16 vCPUs (AMD EPYC, Intel Xeon)."]}